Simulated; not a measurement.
{"formula": "Ag(VO)2(PO4)2", "space_group": "P2_1/c", "property": "relaxed structure and formation energy", "method": {"name": "r²SCAN+U (U = 1 eV on V)", "program": "dft", "known_error": "On oxides and halides with a U in our tests, it missed measured formation enthalpies by 0.03 eV per atom and volumes by 1% on average. Its competing phases and elements may have used any of our builds. Put on one zero, their energies agreed within 0.13 meV per atom in nine of ten, but about one magnetic run in fifty ended in another state."}, "notes": ["The hull is built from a list of measured and predicted phases of these elements, in the same method. Most of those were relaxed by a learned potential and then loosely by DFT, which in a few left the potential's cell as it was.", "The energies of the metals with a U, and of O₂, F₂ and Cl₂, each have a shift that is fitted to measured formation enthalpies.", "A label such as V1 counts that element's sites, in the structure's order.", "The formation energy is relative to fcc Ag, V's fitted energy, black P (measured enthalpies usually start from red P or else from white P, which lies higher) and O₂'s fitted energy.", "Our list of phases has no other structure of this formula, so none was compared.", "Its gap is called direct or indirect in the zone of the magnetic cell, which is twice as large as the crystal's primitive cell and folds its bands.", "In our tests on six oxides and oxyhalides of Ti or V with one d electron, the gap in r²SCAN with a U was 0.1 to 0.7 eV too narrow in three, but about 0.8 too wide in the three whose measured gaps are only 0.1 to 0.2 eV.", "r²SCAN+U can choose the wrong magnetic order, or give one to a crystal that really has none.", "A U can give moments to a compound with one d electron that really has none, as it does the metal SrVO₃, and VO₂, whose ions really pair."], "caution": "Some of these results are doubtful; see the notes after them.", "structure": {"cell": {"a": 5.253, "b": 8.12, "c": 16.939, "beta": 92.33}, "sites": [["Ag", "4e", 0.0581, 0.2174, 0.1823], ["V", "4e", 0.1472, 0.6334, 0.5708], ["V", "4e", 0.4636, 0.0329, 0.3514], ["P", "4e", 0.3518, 0.0774, 0.8167], ["P", "4e", 0.3682, 0.235, 0.516], ["O", "4e", 0.1109, 0.0322, 0.8595], ["O", "4e", 0.138, 0.1462, 0.0124], ["O", "4e", 0.1859, 0.6887, 0.1101], ["O", "4e", 0.2298, 0.5764, 0.8203], ["O", "4e", 0.3219, 0.5055, 0.2344], ["O", "4e", 0.3414, 0.1104, 0.4469], ["O", "4e", 0.3473, 0.1359, 0.5937], ["O", "4e", 0.353, 0.2347, 0.3014], ["O", "4e", 0.3813, 0.6737, 0.4855], ["O", "4e", 0.4041, 0.5195, 0.6408]], "relaxed_in": "r²SCAN+U (U = 1 eV on V)", "before_relaxation": {"source": "a measured one from the Crystallography Open Database", "space_group": "P2_1/c", "cell": {"a": 5.256, "b": 8.117, "c": 16.966, "beta": 91.46}, "sites": [["Ag", "4e", 0.0753, 0.2063, 0.1886], ["V", "4e", 0.1441, 0.6304, 0.5699], ["V", "4e", 0.4642, 0.0322, 0.3527], ["P", "4e", 0.3564, 0.0765, 0.8176], ["P", "4e", 0.3664, 0.2355, 0.5168], ["O", "4e", 0.118, 0.029, 0.8614], ["O", "4e", 0.1368, 0.1454, 0.0134], ["O", "4e", 0.1727, 0.6911, 0.1095], ["O", "4e", 0.2285, 0.5757, 0.8237], ["O", "4e", 0.3251, 0.5052, 0.2351], ["O", "4e", 0.3416, 0.1103, 0.4478], ["O", "4e", 0.3434, 0.1367, 0.5943], ["O", "4e", 0.3582, 0.236, 0.3028], ["O", "4e", 0.3837, 0.6729, 0.4859], ["O", "4e", 0.3988, 0.5201, 0.6413]]}}, "values": {"formation_energy_eV_per_atom": -2.242, "energy_above_hull_meV_per_atom": 0, "band_gap_eV": 0.69, "gap_is_direct": false, "least_direct_gap_eV": 0.7, "density_g_per_cm3": 3.97, "volume_Å3_per_atom": 12.03, "magnetic_order": "antiferromagnetic", "kind_of_order_is_decided_in_this_method": true, "net_moment_μB_per_formula_unit": 0.0, "dimensions_of_bonding": 3, "is_polar": false, "nearest_neighbours_Å": {"P–O": 1.51, "V–O": 1.59, "Ag–O": 2.26}, "neighbours": {"Ag": "6 O at 2.26 to 2.84 Å [2 more O at 2.98 to 3.03 Å]", "V1": "5 O (1 at 1.60 and 4 at 1.96 to 2.02 Å) [VO₅ square pyramid; 1 more O at 2.48 Å]", "V2": "6 O (1 at 1.59, 4 at 1.87 to 1.92 and 1 at 2.31 Å) [VO₆ octahedron, uneven bonds, angles 78 to 101°]", "P1 and P2": "4 O at 1.51 to 1.55 Å", "O1, O7 and O8": "1 P at 1.53 to 1.55 Å, 1 V at 1.91 to 2.01 Å (P–O–V 137 to 141°) and 1 Ag at 2.31 to 2.50 Å", "O2, O6 and O9": "1 P at 1.51 to 1.55 Å and 1 V at 1.87 to 2.02 Å (P–O–V 128 to 148°)", "O3": "2 V at 1.60 and 2.31 Å (134° apart)", "O4": "1 V at 1.59 Å and 1 Ag at 2.26 Å (V–O–Ag 159°)", "O5 and O10": "1 P at 1.52 to 1.55 Å, 1 V at 1.89 to 1.99 Å (P–O–V 133 to 135°) and 1 Ag at 2.76 to 2.84 Å"}, "shortest_distances_of_other_pairs_Å": {"Ag–P": 3.17, "Ag–V": 3.46, "V–V": 3.54}, "lowest_mixture_of_other_formulas": [{"formula": "AgV2(PO4)3", "space_group": "R-3c", "share_of_atoms": 0.6, "formation_energy_eV_per_atom": -2.317, "structure_is_by_analogy": true}, {"formula": "VO(PO4)", "space_group": "P4/n", "share_of_atoms": 0.156, "formation_energy_eV_per_atom": -2.397, "structure_is_from": "the Materials Project"}, {"formula": "AgV3O8", "space_group": "P2_1/m", "share_of_atoms": 0.133, "formation_energy_eV_per_atom": -2.076, "structure_is_from": "the Materials Project"}, {"formula": "Ag2VO2(PO4)", "space_group": "C2/m", "share_of_atoms": 0.111, "formation_energy_eV_per_atom": -1.806, "structure_is_from": "the Materials Project"}], "energy_above_that_mixture_meV_per_atom": -2}, "measured": ["Measured at an unlisted temperature: a = 5.256 Å, b = 8.117 Å, c = 16.966 Å and β = 91.46° (Grandin et al., Journal of Solid State Chemistry, 1993; COD 1001566). The relaxed volume is 0.2% smaller. In the measured cell, the relaxed fractional coordinates put every atom within 0.17 Å of its measured place.", "Measured: volume 12.06 Å³/atom (diffraction)."], "notes_on_the_results": {"notes": ["DFT reaches this structure both by itself and after a learned potential has taken the relaxation's first steps. No distortion of lower symmetry was looked for, except any that an order of spins or orbitals brings, so the crystal may be unstable against one.", "Through its 6 O, Ag shares edges with 2 V and 1 P, and corners with 2 V and 3 P. Through its 5 O, V1 shares an edge with 1 Ag, and corners with 1 V (V–O–V 134°) and 4 P. Through its 6 O, V2 shares an edge with 1 Ag, and corners with 2 Ag, 1 V (V–O–V 134°) and 4 P. Through its 4 O, P1 shares an edge with 1 Ag, and corners with 2 Ag and 4 V. Through its 4 O, P2 shares corners with 1 Ag and 4 V.", "The relaxed crystal is itself among the listed phases, one from the Materials Project, and the Materials Project or the COD lists a sample in its space group.", "Occupations of the d shells' natural orbitals, out of 1 for each spin, with U = 1 eV on V: V1, majority 0.99, 0.37, 0.29, 0.27, 0.22 and minority 0.32, 0.22, 0.21 × 2, 0.08; V2, 0.38, 0.33, 0.32, 0.31, 0.22 in both spins.", "The electrons with a U may settle in several states, and this is the lowest that a search found in this cell."]}, "run_times": {"relaxation_and_ground_state": ["The learned potential PET-OMat, first guess at the structure, which DFT may not use (60 atoms): 17 s on 4 vCPUs (AMD EPYC).", "r²SCAN+U single point, 29 runs: from 18 s (60 atoms, 30 k-points, light settings) to 8.9 min (120 atoms, 60 k-points, spin-polarised) on 16 vCPUs (AMD EPYC), summing to 45 min.", "r²SCAN+U search for the lowest filling of the orbitals, 3 runs (spin-polarised, light settings): from 27 s (60 atoms, 6 k-points) to 52 s (120 atoms, 3 k-points) on 16 vCPUs (AMD EPYC), summing to 1.9 min.", "r²SCAN+U relaxation, 4 runs (60 atoms): from 50 s (64 k-points, 2 steps) to 95 s (30 k-points, spin-polarised, 8 steps) on 16 vCPUs (AMD EPYC), summing to 4.4 min.", "r²SCAN+U single point with band energies, 2 runs (120 atoms, 60 k-points, spin-polarised): 13 min (bands at 34 k-points) and 14 min (bands at 53 k-points) on 16 vCPUs (AMD EPYC).", "Together these used 21 vCPU-hours."]}}